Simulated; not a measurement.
{"formula": "MgMnZrS4", "space_group": "Imma", "property": "dielectric response", "method": {"name": "r²SCAN+U (U = 1.7 eV on Mn) finite displacements for the vibrations and the Born charges, by forces and Berry phases, and PBEsol+U (U = 3.9 eV on Mn) perturbation theory for the electronic permittivity, at 0 K, in its magnetic order", "program": "dft", "known_error": "In our tests on magnetic insulators, nearly all with a U, PBEsol's electronic permittivity on its own structures was typically 17% above the measured one (17 crystals, whose mean errors ran from 5 to 40%), and in CrN, where it stood in as it does here, both permittivities were about 35% above those of one measured film."}, "notes": ["The indices and the reflectance, at normal incidence, hold well below the gap and above the vibrations, and the polarisability is by Clausius and Mossotti's relation. A single permittivity is a mean over directions, and the single index and the reflectance follow from the mean electronic permittivity. The principal indices are listed lowest first, and the birefringence is their spread.", "Tensors have x along a and y in the plane of a and b, and a Born tensor is that of the atom at its site's listed position, with a row for each direction of the field. An element's sites are numbered in the structure's order.", "The listed frequencies are harmonic, at Γ and transverse, with each degenerate set given once. Stability away from Γ wasn't calculated.", "The remaining notes are on the crystal's structure and ground state.", "r²SCAN can choose the wrong magnetic order, or give one to a crystal that really has none."], "caution": "Some of these results are doubtful; see the notes after them.", "structure": {"cell": {"a": 7.448, "b": 7.539, "c": 10.75}, "sites": [["Mg", "4e", 0, 0.25, 0.6403], ["Mn", "4c", 0.25, 0.25, 0.25], ["Zr", "4a", 0, 0, 0], ["S", "8h", 0, 0.0202, 0.2374], ["S", "8i", 0.2377, 0.25, 0.0019]], "relaxed_in": "r²SCAN", "starting_structure": "a calculated one from the Alexandria database"}, "values": {"static_permittivity": 23.7, "electronic_permittivity": 7.46, "ionic_permittivity": 16.2, "refractive_index": 2.73, "principal_refractive_indices": [2.547, 2.737, 2.898], "birefringence": 0.352, "reflectance_below_the_gap": 0.215, "electronic_polarisability_Å3_per_formula_unit": 24.8, "static_permittivity_tensor": [[14.2, 0, 0], [0, 38.1, 0], [0, 0, 18.7]], "electronic_permittivity_tensor": [[6.48, 0, 0], [0, 8.4, 0], [0, 0, 7.49]], "born_charges_e": [{"site": "Mg", "mean": 2.47, "tensor": [[2.69, 0, 0], [0, 2.18, 0], [0, 0, 2.55]]}, {"site": "Mn", "mean": 2.31, "tensor": [[2.53, 0, 0.99], [0, 2.12, 0], [1.27, 0, 2.28]]}, {"site": "Zr", "mean": 5.18, "tensor": [[3.16, 0, 0], [0, 6.99, 1.06], [0, 0.71, 5.38]]}, {"site": "S1", "mean": -2.38, "tensor": [[-1.66, 0, 0], [0, -2.21, -0.04], [0, 0.05, -3.28]]}, {"site": "S2", "mean": -2.6, "tensor": [[-2.53, 0, 0.18], [0, -3.43, 0], [0.2, 0, -1.82]]}], "infrared_active_frequencies_cm-1": [60, 67, 84, 86, 88, 113, 160, 171, 174, 198, 214, 216, 240, 262, 284, 285, 304, 324, 346, 350], "permittivity_that_each_adds": [3.01, 0.16, 1.73, 0.04, 0.29, 0.16, 0.6, 4.79, 2.3, 0.01, 0.85, 0.04, 0.56, 0.03, 0.08, 0.11, 0.66, 0.35, 0.18, 0.25], "other_optical_frequencies_cm-1": [60, 92, 137, 144, 156, 168, 207, 207, 223, 227, 228, 242, 257, 268, 301, 315, 340, 365, 371], "highest_polar_longitudinal_frequency_cm-1": 390}, "ground_state": {"method": "r²SCAN", "program": "dft", "energy_above_hull_meV_per_atom": 45, "magnetic_order": "antiferromagnetic"}, "notes_on_the_results": {"notes": ["In r²SCAN the gap is under 0.3 eV, so the crystal was relaxed again in r²SCAN+U, with a U of 1.7 eV on Mn. These results are for that crystal, and the structure that is given is the one from which it began. The new cell is 0.7% larger, and its gap on the k-mesh is 0.59 eV.", "Perturbation theory here doesn't take r²SCAN with spin, so the electronic permittivity is PBEsol+U's, on the same structure. HSE06 gave no electronic permittivity. The response to a field didn't converge with the k-points of our usual mesh, and no finer one was run. So PBEsol stood in for HSE06, with a U of 3.9 eV on Mn. In our tests PBEsol+U's value was 8 to 34% above HSE06's in seven magnets, and 81% in one with a narrow gap, so it doesn't compare well with another crystal's in HSE06.", "Of the 16.2 that the ions add to the mean permittivity, 4.79 comes from the vibration at 171 cm⁻¹ (kinetic energy 70% S, 14% Mn and 14% Zr), 3.01 from that at 60 cm⁻¹ (57% Zr, 25% Mn and 16% S) and 2.30 from that at 174 cm⁻¹ (62% S, 22% Mn and 14% Zr). The polar vibrations' mean frequency, weighted by what each adds and taken over inverse squares, is 105 cm⁻¹.", "The lowest optical vibration's kinetic energy is 87% Zr, and the highest one's 62% S and 38% Mg.", "With so narrow a gap the electronic permittivity can be far off.", "The structure's symmetry forbids piezoelectricity.", "For comparison, the crystal was relaxed again and calculated wholly in PBEsol, with a U of 3.9 eV on Mn. Against the new cell's, its volume there is 1.8% smaller. Its gap on the k-mesh is then 0.34 eV. That gives a mean electronic permittivity of 7.57 and a static one of 28.2, with the lowest vibration at 49 cm⁻¹. That relaxation, and any run in PBEsol with phonons or Berry phases, count in this record's times, but not in its values.", "A separate calculation in HSE06, on the structure that is given, and free to go on to a finer k-mesh, gave a mean electronic permittivity of 6.08.", "The remaining notes are on the crystal's structure and ground state.", "Calculated moments can open a gap as narrow as this crystal's in one that is really a metal, as r²SCAN's do in TaSe₂, though a real gap may also be wider."]}, "run_times": {"this_property": ["r²SCAN+U single point, 3 runs (28 atoms, spin-polarised): from 9 s (3×3×3 k-mesh) to 42 s (72 k-points) on 16 vCPUs, summing to 71 s.", "r²SCAN+U relaxation (28 atoms, 36 k-points, spin-polarised, 5 steps): 27 s on 16 vCPUs (Intel Xeon).", "r²SCAN+U single point with band energies, 2 runs (28 atoms, 72 k-points, spin-polarised): 29 s (bands at 4 k-points) and 88 s (bands at 72 k-points) on 16 vCPUs (Intel Xeon).", "r²SCAN+U finite-difference Γ-point phonons with their ground state (28 atoms, 72 k-points, spin-polarised): 20 min on 16 vCPUs (Intel Xeon).", "r²SCAN+U single point with Berry-phase polarisation, 16 runs (28 atoms, 100 k-points, spin-polarised): 37 s to 2.2 min each on 16 vCPUs (Intel Xeon), summing to 21 min.", "HSE06 single point (28 atoms, 18 k-points, spin-polarised): 84 s on 16 vCPUs (Intel Xeon).", "HSE06 DFPT permittivity and Born charges with their ground state (28 atoms, 18 k-points, spin-polarised): 59 min on 32 vCPUs (Intel Xeon).", "PBEsol+U single point, 2 runs (28 atoms, 3×3×3 k-mesh, spin-polarised): 28 to 29 s each on 4 vCPUs (Intel Xeon).", "PBEsol+U single point, 3 runs (28 atoms, spin-polarised): from 18 s to 31 s (both of those: 72 k-points) on 16 vCPUs (Intel Xeon), summing to 70 s.", "PBEsol+U search for the lowest filling of the orbitals (28 atoms, 4 k-points, spin-polarised, light settings): 22 s on 4 vCPUs (Intel Xeon).", "PBEsol+U single point with band energies, 4 runs (28 atoms, 72 k-points, spin-polarised): from 20 s (bands at 4 k-points) to 2.5 min (bands at 72 k-points) on 16 vCPUs (Intel Xeon), summing to 4.6 min.", "PBEsol+U DFPT permittivity and Born charges with their ground state (28 atoms, 72 k-points, further k-points of its own for the field's response, spin-polarised): 6.2 min on 16 vCPUs (Intel Xeon).", "PBEsol+U relaxation (28 atoms, 36 k-points, spin-polarised, 5 steps): 24 s on 16 vCPUs (Intel Xeon).", "PBEsol+U DFPT Γ-point phonons, permittivity and Born charges with their ground state (28 atoms, 72 k-points, further k-points of its own for the field's response, spin-polarised): 12 min on 16 vCPUs (Intel Xeon).", "Together these used 50 vCPU-hours."]}}